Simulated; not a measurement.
{"formula": "Ba2PbPuS5", "space_group": "Cmc2_1", "property": "relaxed structure and formation energy", "method": {"name": "r²SCAN+rVV10", "program": "dft", "known_error": "On compounds of Pa to Cm in our tests, with or without rVV10, it missed over 50 measured formation enthalpies by 0.07 to 0.08 eV per atom and 147 volumes by 2.2% on average."}, "notes": ["A learned potential took the relaxation's first steps, and DFT finished it. No distortion of lower symmetry was looked for, except any that an order of spins or orbitals brings, so the crystal may be unstable against one.", "The values with spin–orbit coupling rest on a further run, with no atom moved and the spins started along c. All the others leave it out. With Pa to Cm we haven't tested the coupling's effect on the formation energy against measurement, and it can differ much between functionals and between programs.", "The hull is built from a list of measured and predicted phases of these elements, in the same method. Most of those were relaxed by a learned potential and then loosely by DFT, which in a few left the potential's cell as it was.", "In our tests the cohesive energies of Th to Cm missed by up to 1 eV per atom.", "Without spin–orbit coupling, which lowers free atoms of Tl, Pb, Bi and Po, the cohesive energy is too high.", "The density takes Pu's mass number as 244.", "A label such as Ba1 counts that element's sites, in the structure's order.", "The formation energy is relative to bcc Ba, fcc Pb, distorted δ-Pu (not its usual form, antiferromagnetic in r²SCAN+rVV10, unlike the real metal) and orthorhombic S₈.", "Our list of phases has no other structure of this formula, so none was compared.", "A partly filled 5f shell has several states in r²SCAN, and a calculation can end in one that is up to 0.1 eV per atom above the lowest, with another gap and another ranking of the magnetic orders.", "The moments on plutonium are the spins alone, without the orbital moment, which opposes the spin and is usually as large or larger. The real moments on plutonium, and their order, may be quite different, or they may vanish. With five 5f electrons plutonium's real moment is about 1 μB at most, and with six it is zero, so a larger spin here doesn't mean a larger real moment.", "Plutonium has no stable isotope, so this crystal is radioactive.", "r²SCAN+rVV10 can give a metal moments that are too large, or that the real one lacks, and can choose the wrong order."], "caution": "Some of these results are doubtful; see the notes after them.", "values": {"formation_energy_eV_per_atom": -1.805, "energy_above_hull_meV_per_atom": 69, "cohesive_energy_eV_per_atom": 4.76, "band_gap_eV": 0.0, "states_at_fermi_level_per_eV_per_atom": 0.19, "unenhanced_sommerfeld_coefficient_mJ_per_K2_per_mol_of_atoms": 0.46, "density_g_per_cm3": 5.87, "volume_Å3_per_atom": 27.85, "magnetic_order": "antiferromagnetic", "kind_of_order_is_decided_in_this_method": true, "net_moment_μB_per_formula_unit": 0.0, "formation_energy_with_spin_orbit_eV_per_atom": -1.786, "band_gap_with_spin_orbit_eV": 0.0, "states_at_fermi_level_with_spin_orbit_per_eV_per_atom": 0.27, "dimensions_of_bonding": 3, "is_polar": true, "nearest_neighbours_Å": {"Pu–S": 2.67, "Pb–S": 2.71, "Ba–S": 3.11}, "neighbours": {"Ba1": "8 S at 3.11 to 3.64 Å", "Ba2": "8 S at 3.17 to 3.34 Å", "Pb": "5 S at 2.71 to 3.01 Å [distorted PbS₅ trigonal bipyramid]", "Pu": "6 S at 2.67 to 2.81 Å [PuS₆ octahedron, angles 80 to 100°]", "S1": "1 Pu at 2.67 Å, 2 Pb at 2.73 Å and 2 Ba at 3.24 and 3.45 Å", "S2": "2 Pu at 2.77 Å (100° apart) and 3 Ba (1 at 3.11 and 2 at 3.29 Å)", "S3": "2 Pu at 2.81 Å, 1 Pb at 3.01 Å and 3 Ba (1 at 3.32 and 2 at 3.64 Å)", "S4": "1 Pu at 2.69 Å, 1 Pb at 2.99 Å and 4 Ba (2 at 3.32 and 2 at 3.34 Å)", "S5": "1 Pb at 2.71 Å and 4 Ba (2 at 3.12 and 2 at 3.17 Å)"}, "shortest_distances_of_other_pairs_Å": {"Pb–Pu": 4.0}, "lowest_mixture_of_other_formulas": [{"formula": "Ba4PuS6", "space_group": "R-3c", "share_of_atoms": 0.524, "formation_energy_eV_per_atom": -2.31, "structure_is_by_analogy": true}, {"formula": "BaPu2S5", "space_group": "P2_1/c", "share_of_atoms": 0.254, "formation_energy_eV_per_atom": -2.024, "structure_is_by_analogy": true}, {"formula": "PbS", "space_group": "Fm-3m", "share_of_atoms": 0.222, "formation_energy_eV_per_atom": -0.671, "structure_is_from": "the Materials Project"}], "energy_above_that_mixture_meV_per_atom": 69}, "structure": {"cell": {"a": 4.263, "b": 17.851, "c": 13.177}, "sites": [["Ba", "4a", 0, 0.1056, 0], ["Ba", "4a", 0, 0.1379, 0.3837], ["Pb", "4a", 0, 0.4726, 0.227], ["Pu", "4a", 0, 0.2123, 0.6703], ["S", "4a", 0, 0.0692, 0.611], ["S", "4a", 0, 0.2779, 0.0363], ["S", "4a", 0, 0.3142, 0.3041], ["S", "4a", 0, 0.3624, 0.6883], ["S", "4a", 0, 0.4901, 0.9261]], "relaxed_in": "r²SCAN+rVV10", "before_relaxation": {"source": "a calculated one from the Alexandria database", "space_group": "Cmc2_1", "cell": {"a": 4.283, "b": 17.915, "c": 13.869}, "sites": [["Ba", "4a", 0, 0.0925, 0], ["Ba", "4a", 0, 0.1376, 0.3635], ["Pb", "4a", 0, 0.459, 0.2117], ["Pu", "4a", 0, 0.2212, 0.6393], ["S", "4a", 0, 0.0775, 0.5914], ["S", "4a", 0, 0.2684, 0.012], ["S", "4a", 0, 0.3034, 0.2621], ["S", "4a", 0, 0.3687, 0.6727], ["S", "4a", 0, 0.4918, 0.9024]]}}, "notes_on_the_results": {"notes": ["The states at the Fermi level are averaged over about 0.1 eV. Its bands overlap so little that this average may be what gives it most of them, so they and the Sommerfeld coefficient are only rough.", "The crystal's relaxation moved far from the starting structure.", "Through its 8 S, Ba1 shares faces with 3 Ba, edges with 3 Ba, 4 Pb and 3 Pu, and corners with 4 Ba and 3 Pu. Through its 8 S, Ba2 shares faces with 3 Ba and 1 Pu, edges with 3 Ba, 2 Pb and 2 Pu, and corners with 4 Ba, 3 Pb and 2 Pu. Through its 5 S, Pb shares edges with 6 Ba and 2 Pu, and corners with 3 Ba, 2 Pb (Pb–S–Pb 103°) and 1 Pu. Through its 6 S, Pu shares a face with 1 Ba, edges with 5 Ba, 2 Pb and 2 Pu, and corners with 5 Ba and 1 Pb.", "Any gap is under 0.05 eV, as the valence and conduction bands touch or nearly do. They are at most 0.04 eV apart. r²SCAN puts the filled 5f levels of plutonium too high and the empty ones too low, which can close a gap.", "With spin–orbit coupling any gap is at most 0.03 eV.", "Its bands, in r²SCAN+rVV10, touch or overlap only slightly, and that functional can close a real gap."]}, "run_times": {"relaxation_and_ground_state": ["The learned potential PET-OMat, first guess at the structure, which DFT may not use (18 atoms): 6 s on 4 vCPUs (AMD EPYC).", "r²SCAN+rVV10 single point (18 atoms, 20 k-points, spin-polarised): 1.8 min on 4 vCPUs (AMD EPYC).", "r²SCAN+rVV10 single point, 14 runs (spin-polarised): from 61 s (18 atoms, 144 k-points, light settings) to 8.1 min (36 atoms, 96 k-points) on 16 vCPUs, summing to 39 min.", "r²SCAN+rVV10 relaxation, 3 runs (spin-polarised): from 2.9 min (18 atoms, 96 k-points, 3 steps) to 84 min (36 atoms, 60 k-points, 8 steps) on 16 vCPUs, summing to 1.7 h.", "r²SCAN+rVV10 single point with band energies, 2 runs (36 atoms, 96 k-points, spin-polarised): 10 min (bands at 19 k-points) and 12 min (bands at 77 k-points) on 16 vCPUs (Intel Xeon).", "r²SCAN+rVV10 single point with density of states (36 atoms, 24 k-points, 192-point k-mesh for the density of states, spin-polarised): 5.5 min on 16 vCPUs (Intel Xeon).", "r²SCAN+rVV10+SOC single point with density of states (36 atoms, 24 k-points, 192-point k-mesh for the density of states): 2.8 h on 16 vCPUs (Intel Xeon).", "r²SCAN+rVV10+SOC single point with band energies (36 atoms, 24 k-points, bands at 11 k-points): 91 min on 16 vCPUs (Intel Xeon).", "Together these used 113 vCPU-hours."]}}